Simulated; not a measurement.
{"formula": "La4CoAg3", "space_group": "P4/mmm", "property": "altermagnetism and spin splitting", "method": {"name": "r²SCAN", "program": "dft", "known_error": "Its classing of a given order agreed with a second analysis for all 137 antiferromagnets in our tests, so it is as sure as the calculated order and structure."}, "notes": ["The remaining notes are on the crystal's structure and ground state.", "r²SCAN puts the magnetic metals Cr, Fe and Co too low in energy beside many of their compounds, so one that has been made can seem unstable, most of all where that element is among its competing phases.", "r²SCAN can give a metal moments that are too large, or that the real one lacks, and can choose the wrong order."], "structure": {"cell": {"a": 3.703, "c": 15.441}, "sites": [["La", "2g", 0, 0, 0.1108], ["La", "2g", 0, 0, 0.3717], ["Co", "1c", 0.5, 0.5, 0], ["Ag", "1d", 0.5, 0.5, 0.5], ["Ag", "2h", 0.5, 0.5, 0.2432]], "relaxed_in": "r²SCAN", "starting_structure": "a calculated one from the Alexandria database"}, "values": {"is_altermagnet": false, "largest_spin_moment_within_a_sphere_μB": 1.62}, "ground_state": {"method": "r²SCAN", "program": "dft", "energy_above_hull_meV_per_atom": 38, "magnetic_order": "antiferromagnetic"}, "notes_on_the_results": {"notes": ["In the calculated order, spins are parallel out to 15.27 Å, and opposed in all of the Co–Co pairs at 15.44 Å and in none at 15.71 Å. The real crystal's pattern can be another.", "It isn't an altermagnet, since a translation takes one spin's atoms to the other's, which makes the two spins' bands the same at every k-point. None of the orders that were searched is one."]}}